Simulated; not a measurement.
{"fragment": "CHCHCHCCH", "formula": "C5H4", "face": "MnP-type RhSi(011)", "about": "Part of a network of reactions for the thermal atomic layer deposition of RhSi on itself. The slab was cut from the crystal at rev-vdW-DF2's lattice (a = 5.570, b = 3.107, c = 6.393 Å), and is 7.0 Å thick, with its lowest 50% of atoms held and Si outermost. In rev-vdW-DF2 it had the lowest surface energy of 38 endings of 9 low-index faces that aren't polar, each in its smallest cell, at chemical potentials midway between those of the film's equilibria with its two neighbouring solids. In rev-vdW-DF2's tests of this slab with Cl, CO and an adatom, a finer k-mesh than the energies' moved an energy of adsorption by up to 0.02 eV (1.2%), and more held layers by 0.05 eV (3.8%), where the percentages are of those energies' mean size. The film is taken to be this form of the crystal, though it may grow in another, or be amorphous.", "method": "Plane-wave PAW DFT. rev-vdW-DF2 made the structures and vibrations, from starts that learned potentials proposed, and r²SCAN+rVV10, optB88-vdW and RPBE are single points on those structures. optB88-vdW is close kin to rev-vdW-DF2, so their agreement shows little, and RPBE has no dispersion, so it binds large fragments too weakly. A star marks what is adsorbed. Each fragment is alone in its cell on a clean face, where a film that grows is crowded and rough. Energies are electronic, with no zero-point energy unless they say so. The slab is Rh48Si48, with its lowest 48 atoms held, in a cell of 1.58 nm² by 25 Å, with a dipole correction. Its k-mesh is 2×2 shifted for structures and 2×2 shifted for energies, which are extrapolated from a Gaussian smearing of 0.2 eV. Each energy had a search for lower electronic states. rev-vdW-DF2's also tested for a magnet, and the other methods have spin only where it found one. Free molecules and solids were relaxed in rev-vdW-DF2 too, in cells and meshes of their own, and each method has one cutoff for them and the slab. Atoms count as bonded within 1.22 times the sum of their covalent radii plus 0.1 Å, and hollows of different stacking aren't told apart. Wavenumbers are with the slab held still, so by the reduced mass the stretch of a bond to one of its atoms is too low, by up to about half where that atom is much the lighter.", "search": "The learned potential PET-MAD relaxed 112 starts, which were made by docking it at random sites. It then tried 96 changes to the lowest. Another learned potential relaxed 144 more starts. DFT relaxed 5 of the proposed structures.", "known_errors": ["Against 9 binding energies of H, O and small molecules on Ru, Rh and Ir, derived from measurements, the mean absolute error was 0.33 eV (29% of the mean size) in rev-vdW-DF2, 0.49 (43%) in r²SCAN+rVV10, 0.33 (29%) in optB88-vdW and 0.29 (25%) in RPBE. In rev-vdW-DF2, all of them were too strong. RPBE's error is mostly that of NH₃ and two alkanes, which it binds too weakly or not at all. In rev-vdW-DF2, 7 differences between them of over 0.2 eV (0.61 on average) were 25% off, and 100% had the right sign. So rev-vdW-DF2 missed our pass mark (0.2 eV and 25%, with differences under 50% off and 85% right in sign). Trends between faces are barely tested. No measured case had a halogen, a precursor or a large ligand, or was on Mo or a compound.", "A random 75 early fragments were searched again, about three times as hard and from another seed. In rev-vdW-DF2 that found a state over 0.1 eV lower (3% of a mean formation energy) in 6 of them, by at most 0.8 eV. The larger ones among them had had about 50 to 65 starts on PET-MAD, where later ones have 112."], "first_starts_that_became_something_else_on_PET-MAD": {"cyclo[CCHCHCHCH]*": 1, "cyclo[C(CH)CHCHCH]*": 1, "CHCCHCCH* + H*": 1}, "formation_energy_eV": {"reaction": "5 CH4(g) → CHCHCHCCH* + 8 H2(g)", "rev-vdW-DF2": 6.21, "r²SCAN+rVV10": 6.85, "optB88-vdW": 6.19, "RPBE": 7.88, "range": "1.69 eV, 25% of their mean size (0.66 eV without RPBE)", "signs": "agree"}, "in_rev-vdW-DF2": {"bonded": "C to 1 Rh and 1 Si (×2); C to 1 Rh; C to 1 Si", "bonds_to_the_slab_Å": {"C1–Si(s)": [1.85], "C1–Rh(s)": [2.27], "C3–Si(s)": [1.89], "C3–Rh(s)": [2.22], "C4–Rh(s)": [2.37], "C8–Si(s)": [1.9]}, "own_bonds_Å": {"C1–H2": 1.1, "C1–C3": 1.5, "C3–C4": 1.43, "C4–H5": 1.11, "C4–C6": 1.46, "C6–H7": 1.1, "C6–C8": 1.37, "C8–H9": 1.1}, "bader_charge_e": -2.14, "bader_charges_e": {"C1": -0.82, "H2": 0.07, "C3": -0.69, "C4": -0.09, "H5": 0.04, "C6": -0.02, "H7": 0.04, "C8": -0.69, "H9": 0.03}, "work_function_eV": {"clean": 4.84, "with_it": 4.64}, "d_band_centre_of_the_bonded_atoms_when_clean_eV": -2.06, "largest_move_of_a_slab_atom_Å": 0.32, "poses_and_their_eV_above_it_on_the_structures_mesh": [["C to 1 Rh and 1 Si (×2); C to 1 Rh; C to 1 Si", 0.0], ["C to 2 Rh; C to 1 Rh and 1 Si (×2)", 0.01], ["C to 1 Rh and 1 Si (×3)", 0.1], ["C to 1 Rh and 1 Si; C to 1 Rh; C to 1 Si", 0.13], ["C to 1 Rh; C to 1 Rh and 1 Si (×2); C to 1 Si", 0.29]], "structure_Å": "C1 0.00 0.00 1.32; H2 0.48 -0.59 2.11; C3 -1.50 0.04 1.22; C4 -2.36 1.17 1.33; H5 -3.44 0.92 1.29; C6 -2.08 2.47 1.95; H7 -1.21 2.49 2.63; C8 -2.80 3.62 1.77; H9 -2.51 4.47 2.41; Rh(s) 0.40 -1.17 -0.58; Si(s) 0.75 1.22 0.15; Rh(s) -1.59 0.79 -0.87; Si(s) -1.88 -1.53 0.22; Si(s) -3.89 4.04 0.28"}, "run_times": ["a search for a fragment's poses with the learned potential PET-MAD (105 atoms): 490 s on 16 vCPUs (AMD EPYC).", "relaxations with a learned potential, and not DFT (105 atoms): 20 s on one shared H100.", "rev-vdW-DF2 relaxation of a slab, 6 runs (96 to 105 atoms): 34 to 203 s each on 16 vCPUs (AMD EPYC, Intel Xeon).", "rev-vdW-DF2 single point on a slab, with a search for lower electronic states, 4 runs (96 to 105 atoms): 30 to 289 s each on 16 vCPUs (AMD EPYC).", "r²SCAN+rVV10 single point on a slab, with a search for lower electronic states, 2 runs (96 to 105 atoms): 138 to 142 s each on 16 vCPUs (AMD EPYC).", "optB88-vdW single point on a slab, with a search for lower electronic states, 2 runs (96 to 105 atoms): 26 to 48 s each on 16 vCPUs (AMD EPYC).", "RPBE single point on a slab, with a search for lower electronic states, 2 runs (96 to 105 atoms): 19 to 33 s each on 16 vCPUs (AMD EPYC).", "rev-vdW-DF2 force constants of an adsorbate by finite differences in the DFT code, 2 runs (105 atoms): 475 to 517 s each on 16 vCPUs (AMD EPYC)."]}